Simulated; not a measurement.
{"formula": "Ca2Au2Zn3", "space_group": "C2/m", "property": "optical response and colour of a metal", "method": {"name": "r²SCAN", "program": "dft", "known_error": "In our tests on 21 metals, its reflectance near 633 nm missed the measured one by 4 percentage points in the median, but by 19 to 28 in copper, TiN and AuAl₂, and in an earlier test by 38 in VN."}, "notes": ["The spectrum is that of independent particles, without local fields or spin–orbit coupling. The free electrons' damping isn't calculated, but taken as 0.1 eV. The transitions between bands are smeared by 0.1 eV, and their lifetimes, which would smooth peaks and dips, are left out.", "A reflectance is a flat surface's at normal incidence, and the colour is that of its mirror reflection in daylight. They and ε are means over polarisations. The film is free-standing and has that mean ε, and the sunlight is AM1.5G. The sphere is far smaller than the wavelength, and a value for a range is a mean over photon energy.", "r²SCAN puts the filled d bands of Au too high, so any transitions from them begin too low, in a true metal by some tenths of an eV.", "The lowest plasmon is taken as the first energy at which ε₁ rises through zero with an ε₂ under 2, or under 5 if that zero is sharp. The strongest peak of energy loss can lie far higher. Over 8 eV ε₁ often grazes zero, so the plasmon can be many eV wide, and another zero could have counted. Its energy hasn't been tested against measurement."], "structure": {"cell": {"a": 10.24, "b": 4.377, "c": 6.851, "beta": 113.07}, "sites": [["Ca", "4i", 0.3514, 0, 0.233], ["Au", "4i", 0.3597, 0, 0.7801], ["Zn", "2a", 0, 0, 0], ["Zn", "4i", 0.113, 0, 0.4299]], "relaxed_in": "r²SCAN", "starting_structure": "a calculated one from the Alexandria database"}, "values": {"unscreened_plasma_energy_of_free_electrons_eV": 5.07, "least_unscreened_plasma_energy_over_polarisations_eV": 3.52, "polarisation_of_plasmon_and_onset": "in the direction in which the crystal conducts best", "lowest_plasmon_eV": 10.8, "interband_onset_eV": null, "reflectance_percent": {"450 nm": 67, "550 nm": 67, "633 nm": 69, "650 nm": 69}, "permittivity_at_633_nm": {"ε1": -12, "ε2": 14}, "interband_ε2": {"0.5 eV": 82, "0.75 eV": 66, "1 eV": 49, "1.25 eV": 31, "1.5 eV": 17, "2 eV": 13, "3 eV": 5.2, "5 eV": 4.3}, "plasmonic_quality_−ε1/ε2_at_633_nm": 0.87, "colour_CIELAB": {"L*": 86, "a*": 1, "b*": 0, "C*": 1}, "sunlight_absorbed_by_an_opaque_piece_percent": 27, "daylight_through_a_10_nm_film_percent": 31, "width_of_hyperbolic_range_eV": 0.0, "absorption_of_a_small_sphere_in_water_um2_per_um3": {"400 to 700 nm": 23, "700 to 1350 nm": 3.7}, "mean_interband_ε2_from_800_to_2500_nm": 47}, "ground_state": {"method": "r²SCAN", "program": "dft", "energy_above_hull_meV_per_atom": 47, "magnetic_order": "none"}, "notes_on_the_results": {"notes": ["The free electrons' plasma energy is 5.07 eV (5.8 along b, 5.6 at 37° from c and 3.5 at 14° from a). The plasmon is given for light polarised in the direction in which the crystal conducts best. With the transitions between bands, the lowest plasmon lies at 10.80 eV, where that polarisation's ε₁ rises through zero and ε₂, with the free electrons' part, is 1.1.", "Up to 8 eV, the mean ε₂ of the transitions between bands has a local peak of 4.8 at 5.6 eV. For light polarised in the direction in which the crystal conducts best, the ε₂ of the transitions between bands is already over 1 at 0.3 eV, the lowest energy that is looked at, so no onset is given. A clear window, in which it stays under 1 just above the plasmon, is looked for only where the plasmon lies under 5 eV.", "At 633 nm, depending on the polarisation, the reflectance runs from 62 to 72%, a contrast of 9 points by the unrounded values.", "Between 0.5 and 5 eV, a small sphere of it in water absorbs with its most prominent peak at 4.04 eV, where its cross-section for each volume is 95 μm² per μm³ and ε is −3.2 + 2.8i for the polarisation that absorbs most. The sphere's plasmon needs ε₁ near −3.5 and a small ε₂.", "From 4.64 eV to 5.81 eV, ε₁ is negative for one polarisation and positive for another, and that is the widest of several such stretches. But to count as hyperbolic it has to be larger in size than ε₂ in both, and no such range is 0.05 eV wide. Within that stretch it comes nearest at 5.48 eV, where ε is −1.4 + 4.7i along b and 1.5 + 4.9i at 10° from a."]}, "run_times": {"this_property": ["r²SCAN single point with independent-particle optics (7 atoms, 480 k-points, 240-point k-mesh for the optics, 99 bands, k·p interpolation between the k-points): 85 s on 4 vCPUs (AMD EPYC)."]}}